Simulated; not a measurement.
{"pair": "Be–Kr", "atomic_numbers": [4, 36], "series": ["Short-range repulsion between Be and another atom", "Short-range repulsion between Kr and another atom"], "about": "The energy of two neutral atoms as they're pushed together, over that of the separate atoms in the same method. It sets how an ion scatters and slows in plasma etching, sputtering and implantation. Each value is that of the lowest electronic state found with the nuclei at rest. A real collision can be too fast to stay in that state, and can eject electrons, and in a solid the neighbours change the last few eV.", "method": "All-electron calculations in PySCF, spin-unrestricted, with scalar relativity (spin-free X2C), Gaussian nuclei, density fitting and no spin–orbit coupling. The basis is Dyall's uncontracted all-electron triple-zeta one, to which we added even-tempered diffuse functions, and d and f functions in its gaps. It has no counterpoise correction. Of the functionals, r²SCAN is the main one, and only ωB97M-V has a term for dispersion.", "search": "At each distance r²SCAN searched the spins and the numbers of filled σ, π, δ and φ orbitals, in the like double-zeta basis, with real orbitals and the symmetry C2v. It moved one electron at a time, tried the neighbouring distances' configurations and orbitals, and tried opposite spins on the two atoms. The other methods ranked up to twelve of its configurations within 2 eV of its lowest, in that basis. Its own lowest few and each of theirs were then run in the triple-zeta basis, where each method gives its lowest. They all start from r²SCAN's orbitals, so they can miss a state that it puts higher or lacks, as where Hartree–Fock would part the two spins further, or slide into another of the same symmetry. No solution's stability was tested, so one may be a saddle point, and too high. For each free atom, up to eight within 2 eV were run in every method. A d-block atom was also run from every high-spin filling of its s and d orbitals, and of their hybrids. Under about 100 eV, Hartree–Fock then made a like search of its own for the pair, and gives the lower of its two results. MP2 and CCSD(T) weren't run on that search's states.", "correlated_methods": "CCSD(T) is unrestricted MP2 in the triple-zeta basis, plus the difference between CCSD(T) and MP2 in the double-zeta one, without its highest empty orbitals. For the pair it's the lowest over the configurations that are lowest in r²SCAN, ωB97M-V or MP2. A run with an amplitude over 0.6 has broken down, and isn't counted, for the pair or for an atom. CCSD(T) also needs the same Hartree–Fock determinant in both bases. So under 100 eV it isn't given where a jump in the difference between their MP2 correlation energies suggests otherwise, as at about 0.2% of points. MP2 and CCSD(T) correlate the outer 30 of the 40 electrons, and are given only at distances where a gap still lies between those and the rest. In MP2 tests of four heavy pairs that freeze shallow shells, that raised the repulsion by up to 4% at 20 to 110 eV, and by up to 16% at a few eV.", "formulas": "ZBL, Kr–C and Molière aren't calculations of this pair. They're the general screened Coulomb formulas that simulators of sputtering and implantation use, with the last two on Firsov's screening length, as in SDTrimSP's manual (Mutzke et al., report IPP 2019-02).", "numerical_checks": "A sample of 89 pairs was searched again, about twice as widely. Atoms with open d shells are the hardest to search, and there is one such atom in 39 of those pairs, and two in 14. Of the sample's 1845 distances, the second search was over 0.05 eV lower at 5 (at worst by 0.08 eV, for Mg–La at 2.2 Å, or 4% of its energy of 2.11 eV), and the first at 4 (at worst by 0.12 eV, for Br–Zr at 2 Å, or 7.1% of its energy of -1.67 eV). At 24 test geometries of 12 pairs, a much finer grid, exact integrals on the same density, and dropping fewer nearly dependent functions each moved r²SCAN's repulsion by at most 0.004 eV, and at most 0.7%.", "lab_check": "This sort of pair hasn't been checked against measurements, which we have only for pairs of noble gases. Pairs of noble gases missed our check against 26 curves of 14 pairs, which were fitted to the scattering of fast beams between 1954 and 1974, and mostly come from one review (Leonas, Sov. Phys. Usp. 15, 266 (1973)). At the middles of those curves, from 0.4 to 78 eV, r²SCAN's closest approach is off by a mean 5.4% (the mark was 5%, the signed mean is +3.7% and the worst 13%), CCSD(T)'s by 5.4% and the ZBL formula's by 9.7%. In its changes between pairs, of a mean 0.61 Å, r²SCAN is off by 21% (the mark was a third), with the right sign in 219 of the 222 over 0.1 Å.", "free_atoms_in_r²SCAN": {"Be": {"spin": 0, "highest_filled_level_eV": -5.75}, "Kr": {"spin": 0, "highest_filled_level_eV": -9.65}}, "energies_eV": [{"distance_Å": 0.1, "r²SCAN": 10007.9, "LDA": 10002.9, "PBE0": 10006.9, "ωB97M-V": 10008.6, "Hartree–Fock": 10010.9, "MP2": 10008.6, "CCSD(T)": 10008.6, "ZBL": 10120.7, "Kr–C": 10178.8, "Molière": 9723.7}, {"distance_Å": 0.125, "r²SCAN": 6931.1, "LDA": 6926.1, "PBE0": 6930.1, "ωB97M-V": 6931.8, "Hartree–Fock": 6933.7, "MP2": 6931.6, "CCSD(T)": 6931.7, "ZBL": 7028.5, "Kr–C": 7056.0, "Molière": 6753.0}, {"distance_Å": 0.15, "r²SCAN": 5010.4, "LDA": 5006.0, "PBE0": 5009.6, "ωB97M-V": 5011.0, "Hartree–Fock": 5012.4, "MP2": 5010.5, "CCSD(T)": 5010.5, "ZBL": 5123.6, "Kr–C": 5144.1, "Molière": 4930.6}, {"distance_Å": 0.2, "r²SCAN": 2873.9, "LDA": 2870.1, "PBE0": 2873.4, "ωB97M-V": 2874.4, "Hartree–Fock": 2875.5, "MP2": 2873.6, "CCSD(T)": 2873.6, "ZBL": 2990.1, "Kr–C": 3019.0, "Molière": 2908.9}, {"distance_Å": 0.25, "r²SCAN": 1825.3, "LDA": 1821.3, "PBE0": 1824.9, "ωB97M-V": 1826.0, "Hartree–Fock": 1827.5, "MP2": 1825.2, "CCSD(T)": 1825.3, "ZBL": 1892.6, "Kr–C": 1930.8, "Molière": 1882.4}, {"distance_Å": 0.3, "r²SCAN": 1253.6, "LDA": 1249.1, "PBE0": 1253.4, "ωB97M-V": 1254.6, "Hartree–Fock": 1257.2, "MP2": 1254.2, "CCSD(T)": 1254.5, "ZBL": 1264.6, "Kr–C": 1305.6, "Molière": 1297.7}, {"distance_Å": 0.35, "r²SCAN": 900.2, "LDA": 895.7, "PBE0": 900.3, "ωB97M-V": 901.5, "Hartree–Fock": 905.3, "MP2": 901.5, "CCSD(T)": 902.1, "ZBL": 879.3, "Kr–C": 918.0, "Molière": 936.3}, {"distance_Å": 0.4, "r²SCAN": 654.2, "LDA": 650.5, "PBE0": 654.3, "ωB97M-V": 655.3, "Hartree–Fock": 658.5, "MP2": 655.2, "CCSD(T)": 655.6, "ZBL": 630.5, "Kr–C": 664.7, "Molière": 698.6}, {"distance_Å": 0.45, "r²SCAN": 479.8, "LDA": 476.7, "PBE0": 479.8, "ωB97M-V": 480.6, "Hartree–Fock": 482.9, "MP2": 480.2, "CCSD(T)": 480.6, "ZBL": 463.6, "Kr–C": 492.4, "Molière": 534.5}, {"distance_Å": 0.5, "r²SCAN": 357.6, "LDA": 355.0, "PBE0": 357.7, "ωB97M-V": 358.4, "Hartree–Fock": 360.2, "MP2": 357.8, "CCSD(T)": 358.2, "ZBL": 348.1, "Kr–C": 371.7, "Molière": 416.9}, {"distance_Å": 0.6, "r²SCAN": 210.9, "LDA": 208.8, "PBE0": 211.0, "ωB97M-V": 211.5, "Hartree–Fock": 213.1, "MP2": 211.0, "CCSD(T)": 211.3, "ZBL": 206.1, "Kr–C": 221.6, "Molière": 264.2}, {"distance_Å": 0.7, "r²SCAN": 134.3, "LDA": 132.0, "PBE0": 134.2, "ωB97M-V": 134.5, "Hartree–Fock": 136.2, "MP2": 134.0, "CCSD(T)": 134.3, "ZBL": 128.4, "Kr–C": 138.6, "Molière": 173.8}, {"distance_Å": 0.8, "r²SCAN": 89.7, "LDA": 87.64, "PBE0": 89.56, "ωB97M-V": 89.81, "Hartree–Fock": 91.52, "MP2": 89.48, "CCSD(T)": 89.79, "ZBL": 83.16, "Kr–C": 89.98, "Molière": 117.3}, {"distance_Å": 0.9, "r²SCAN": 61.1, "LDA": 59.22, "PBE0": 60.94, "ωB97M-V": 61.13, "Hartree–Fock": 62.83, "MP2": 60.89, "CCSD(T)": 61.22, "ZBL": 55.45, "Kr–C": 60.15, "Molière": 80.55}, {"distance_Å": 1.0, "r²SCAN": 41.64, "LDA": 39.96, "PBE0": 41.48, "ωB97M-V": 41.63, "Hartree–Fock": 43.19, "MP2": 41.42, "CCSD(T)": 41.76, "ZBL": 37.85, "Kr–C": 41.16, "Molière": 56.07}, {"distance_Å": 1.1, "r²SCAN": 28.28, "LDA": 26.83, "PBE0": 28.13, "ωB97M-V": 28.26, "Hartree–Fock": 29.62, "MP2": 28.08, "CCSD(T)": 28.38, "ZBL": 26.34, "Kr–C": 28.71, "Molière": 39.44}, {"distance_Å": 1.2, "r²SCAN": 19.21, "LDA": 17.99, "PBE0": 19.09, "ωB97M-V": 19.21, "Hartree–Fock": 20.36, "MP2": 19.04, "CCSD(T)": 19.3, "ZBL": 18.63, "Kr–C": 20.32, "Molière": 27.98}, {"distance_Å": 1.3, "r²SCAN": 13.14, "LDA": 12.11, "PBE0": 13.04, "ωB97M-V": 13.15, "Hartree–Fock": 14.12, "MP2": 13.0, "CCSD(T)": 13.22, "ZBL": 13.38, "Kr–C": 14.57, "Molière": 19.99}, {"distance_Å": 1.4, "r²SCAN": 9.109, "LDA": 8.232, "PBE0": 9.028, "ωB97M-V": 9.135, "Hartree–Fock": 9.945, "MP2": 8.995, "CCSD(T)": 9.169, "ZBL": 9.726, "Kr–C": 10.54, "Molière": 14.37}, {"distance_Å": 1.5, "r²SCAN": 6.439, "LDA": 5.691, "PBE0": 6.376, "ωB97M-V": 6.482, "Hartree–Fock": 7.169, "MP2": 6.356, "CCSD(T)": 6.486, "ZBL": 7.158, "Kr–C": 7.694, "Molière": 10.38}, {"distance_Å": 1.6, "r²SCAN": 4.663, "LDA": 4.019, "PBE0": 4.617, "ωB97M-V": 4.723, "Hartree–Fock": 5.317, "MP2": 4.61, "CCSD(T)": 4.702, "ZBL": 5.326, "Kr–C": 5.653, "Molière": 7.531}, {"distance_Å": 1.8, "r²SCAN": 2.645, "LDA": 2.149, "PBE0": 2.622, "ωB97M-V": 2.725, "Hartree–Fock": 3.212, "MP2": 2.646, "CCSD(T)": 2.687, "ZBL": 3.038, "Kr–C": 3.1, "Molière": 4.011}, {"distance_Å": 2.0, "r²SCAN": 1.631, "LDA": 1.225, "PBE0": 1.617, "ωB97M-V": 1.707, "Hartree–Fock": 2.151, "MP2": 1.673, "CCSD(T)": 1.691, "ZBL": 1.796, "Kr–C": 1.728, "Molière": 2.163}, {"distance_Å": 2.2, "r²SCAN": 1.047, "LDA": 0.703, "PBE0": 1.032, "ωB97M-V": 1.1, "Hartree–Fock": 1.511, "MP2": 1.105, "CCSD(T)": 1.118, "ZBL": 1.096, "Kr–C": 0.975, "Molière": 1.178}, {"distance_Å": 2.4, "r²SCAN": 0.675, "LDA": 0.382, "PBE0": 0.656, "ωB97M-V": 0.701, "Hartree–Fock": 1.063, "MP2": 0.726, "CCSD(T)": 0.739, "ZBL": 0.686, "Kr–C": 0.555, "Molière": 0.647}, {"distance_Å": 2.6, "r²SCAN": 0.428, "LDA": 0.184, "PBE0": 0.407, "ωB97M-V": 0.434, "Hartree–Fock": 0.733, "MP2": 0.462, "CCSD(T)": 0.475, "ZBL": 0.439, "Kr–C": 0.318, "Molière": 0.358}, {"distance_Å": 2.8, "r²SCAN": 0.265, "LDA": 0.064, "PBE0": 0.244, "ωB97M-V": 0.257, "Hartree–Fock": 0.494, "MP2": 0.281, "CCSD(T)": 0.292, "ZBL": 0.286, "Kr–C": 0.184, "Molière": 0.199}, {"distance_Å": 3.0, "r²SCAN": 0.157, "LDA": -0.003, "PBE0": 0.14, "ωB97M-V": 0.144, "Hartree–Fock": 0.325, "MP2": 0.161, "CCSD(T)": 0.17, "ZBL": 0.189, "Kr–C": 0.107, "Molière": 0.111}, {"distance_Å": 3.25, "r²SCAN": 0.076, "LDA": -0.041, "PBE0": 0.064, "ωB97M-V": 0.062, "Hartree–Fock": 0.187, "MP2": 0.071, "CCSD(T)": 0.077, "ZBL": 0.115, "Kr–C": 0.054, "Molière": 0.054}, {"distance_Å": 3.5, "r²SCAN": 0.033, "LDA": -0.051, "PBE0": 0.025, "ωB97M-V": 0.019, "Hartree–Fock": 0.105, "MP2": 0.025, "CCSD(T)": 0.028, "ZBL": 0.071, "Kr–C": 0.028, "Molière": 0.027}], "closest_approach": {"about": "The turning point of a head-on collision with that energy in the centre-of-mass frame, by interpolating each method's energies.", "values": [{"energy_eV": 1, "distance_Å": {"r²SCAN": 2.221, "LDA": 2.074, "PBE0": 2.214, "ωB97M-V": 2.243, "Hartree–Fock": 2.434, "MP2": 2.248, "CCSD(T)": 2.254, "ZBL": 2.238, "Kr–C": 2.191, "Molière": 2.254}, "formulas'_errors_in_%_of_r²SCAN's_distance": {"ZBL": 0.8, "Kr–C": -1.4, "Molière": 1.5}, "of_the_methods_but_Hartree–Fock": {"spread_in_%_of_r²SCAN's_distance": 8.1, "against_ZBL": "they disagree on the sign"}}, {"energy_eV": 3, "distance_Å": {"r²SCAN": 1.753, "LDA": 1.69, "PBE0": 1.749, "ωB97M-V": 1.763, "Hartree–Fock": 1.831, "MP2": 1.751, "CCSD(T)": 1.758, "ZBL": 1.805, "Kr–C": 1.811, "Molière": 1.894}, "formulas'_errors_in_%_of_r²SCAN's_distance": {"ZBL": 3.0, "Kr–C": 3.3, "Molière": 8.0}, "of_the_methods_but_Hartree–Fock": {"spread_in_%_of_r²SCAN's_distance": 4.1, "against_ZBL": "all stop the atoms closer together"}}, {"energy_eV": 10, "distance_Å": {"r²SCAN": 1.374, "LDA": 1.349, "PBE0": 1.372, "ωB97M-V": 1.375, "Hartree–Fock": 1.398, "MP2": 1.371, "CCSD(T)": 1.376, "ZBL": 1.391, "Kr–C": 1.417, "Molière": 1.512}, "formulas'_errors_in_%_of_r²SCAN's_distance": {"ZBL": 1.2, "Kr–C": 3.1, "Molière": 10.0}, "of_the_methods_but_Hartree–Fock": {"spread_in_%_of_r²SCAN's_distance": 1.9, "against_ZBL": "all stop the atoms closer together"}}, {"energy_eV": 30, "distance_Å": {"r²SCAN": 1.085, "LDA": 1.072, "PBE0": 1.083, "ωB97M-V": 1.085, "Hartree–Fock": 1.097, "MP2": 1.083, "CCSD(T)": 1.086, "ZBL": 1.064, "Kr–C": 1.088, "Molière": 1.179}, "formulas'_errors_in_%_of_r²SCAN's_distance": {"ZBL": -2.0, "Kr–C": 0.3, "Molière": 8.7}, "of_the_methods_but_Hartree–Fock": {"spread_in_%_of_r²SCAN's_distance": 1.3, "against_ZBL": "all stop the atoms farther apart"}}, {"energy_eV": 100, "distance_Å": {"r²SCAN": 0.772, "LDA": 0.767, "PBE0": 0.772, "ωB97M-V": 0.773, "Hartree–Fock": 0.777, "MP2": 0.772, "CCSD(T)": 0.773, "ZBL": 0.757, "Kr–C": 0.775, "Molière": 0.842}, "formulas'_errors_in_%_of_r²SCAN's_distance": {"ZBL": -2.0, "Kr–C": 0.3, "Molière": 9.0}, "of_the_methods_but_Hartree–Fock": {"spread_in_%_of_r²SCAN's_distance": 0.7, "against_ZBL": "all stop the atoms farther apart"}}, {"energy_eV": 300, "distance_Å": {"r²SCAN": 0.532, "LDA": 0.53, "PBE0": 0.532, "ωB97M-V": 0.532, "Hartree–Fock": 0.533, "MP2": 0.532, "CCSD(T)": 0.532, "ZBL": 0.527, "Kr–C": 0.54, "Molière": 0.571}, "formulas'_errors_in_%_of_r²SCAN's_distance": {"ZBL": -0.8, "Kr–C": 1.6, "Molière": 7.4}, "of_the_methods_but_Hartree–Fock": {"spread_in_%_of_r²SCAN's_distance": 0.4, "against_ZBL": "all stop the atoms farther apart"}}, {"energy_eV": 1000, "distance_Å": {"r²SCAN": 0.3338, "LDA": 0.3331, "PBE0": 0.3338, "ωB97M-V": 0.334, "Hartree–Fock": 0.3345, "MP2": 0.334, "CCSD(T)": 0.334, "ZBL": 0.3318, "Kr–C": 0.3374, "Molière": 0.3394}, "formulas'_errors_in_%_of_r²SCAN's_distance": {"ZBL": -0.6, "Kr–C": 1.1, "Molière": 1.7}, "of_the_methods_but_Hartree–Fock": {"spread_in_%_of_r²SCAN's_distance": 0.3, "against_ZBL": "all stop the atoms farther apart"}}, {"energy_eV": 3000, "distance_Å": {"r²SCAN": 0.1957, "LDA": 0.1956, "PBE0": 0.1957, "ωB97M-V": 0.1957, "Hartree–Fock": 0.1958, "MP2": 0.1957, "CCSD(T)": 0.1957, "ZBL": 0.1997, "Kr–C": 0.2007, "Molière": 0.1968}, "formulas'_errors_in_%_of_r²SCAN's_distance": {"ZBL": 2.0, "Kr–C": 2.5, "Molière": 0.5}, "of_the_methods_but_Hartree–Fock": {"spread_in_%_of_r²SCAN's_distance": 0.1, "against_ZBL": "all stop the atoms closer together"}}]}, "momentum_transfer_cross_section": {"about": "The classical scattering integral of 1 − cos θ over the impact area, at that energy in the centre-of-mass frame, by our own quadrature. A calculated curve counts only where it's positive, so the pair's attraction is left out. The nuclear stopping is the energy that the moving atom loses to one at rest, integrated over the impact area, and so is that area times half its loss in a head-on collision. It's for the elements' mean masses, and leaves out electronic stopping.", "values": [{"energy_eV": 100, "area_Å²": {"r²SCAN": 2.37, "LDA": 2.33, "PBE0": 2.37, "ωB97M-V": 2.37, "Hartree–Fock": 2.4, "MP2": 2.37, "CCSD(T)": 2.37, "ZBL": 2.25, "Kr–C": 2.36, "Molière": 2.8}, "formulas'_errors_in_%_of_r²SCAN's_area": {"ZBL": -5.1, "Kr–C": -0.5, "Molière": 18.1}, "nuclear_stopping": {"Be on Kr": {"energy_in_the_laboratory_eV": 111, "eV_Å²": {"r²SCAN": 46.0, "ZBL": 43.7}}, "Kr on Be": {"energy_in_the_laboratory_eV": 1030, "eV_Å²": {"r²SCAN": 428.0, "ZBL": 406.0}}}}, {"energy_eV": 300, "area_Å²": {"r²SCAN": 1.17, "LDA": 1.16, "PBE0": 1.17, "ωB97M-V": 1.17, "Hartree–Fock": 1.18, "MP2": 1.17, "CCSD(T)": 1.17, "ZBL": 1.14, "Kr–C": 1.2, "Molière": 1.39}, "formulas'_errors_in_%_of_r²SCAN's_area": {"ZBL": -2.5, "Kr–C": 2.4, "Molière": 18.3}, "nuclear_stopping": {"Be on Kr": {"energy_in_the_laboratory_eV": 332, "eV_Å²": {"r²SCAN": 68.3, "ZBL": 66.5}}, "Kr on Be": {"energy_in_the_laboratory_eV": 3089, "eV_Å²": {"r²SCAN": 635.0, "ZBL": 619.0}}}}, {"energy_eV": 1000, "area_Å²": {"r²SCAN": 0.494, "LDA": 0.492, "PBE0": 0.494, "ωB97M-V": 0.495, "Hartree–Fock": 0.496, "MP2": 0.494, "CCSD(T)": 0.495, "ZBL": 0.482, "Kr–C": 0.503, "Molière": 0.535}, "formulas'_errors_in_%_of_r²SCAN's_area": {"ZBL": -2.4, "Kr–C": 1.9, "Molière": 8.2}, "nuclear_stopping": {"Be on Kr": {"energy_in_the_laboratory_eV": 1108, "eV_Å²": {"r²SCAN": 95.9, "ZBL": 93.6}}, "Kr on Be": {"energy_in_the_laboratory_eV": 10298, "eV_Å²": {"r²SCAN": 892.0, "ZBL": 871.0}}}}, {"energy_eV": 3000, "area_Å²": {"r²SCAN": 0.187, "LDA": 0.187, "PBE0": 0.187, "ωB97M-V": 0.187, "Hartree–Fock": 0.187, "MP2": 0.187, "CCSD(T)": 0.187, "ZBL": 0.191, "Kr–C": 0.195, "Molière": 0.193}, "formulas'_errors_in_%_of_r²SCAN's_area": {"ZBL": 2.1, "Kr–C": 4.4, "Molière": 3.3}, "nuclear_stopping": {"Be on Kr": {"energy_in_the_laboratory_eV": 3323, "eV_Å²": {"r²SCAN": 109.0, "ZBL": 111.0}}, "Kr on Be": {"energy_in_the_laboratory_eV": 30895, "eV_Å²": {"r²SCAN": 1010.0, "ZBL": 1030.0}}}}]}, "electronic_states": {"about": "In r²SCAN. The screening is the energy as a share of the bare nuclei's repulsion. The spin is the excess of electrons with one spin over those with the other, or 2S. Where S² is well over S(S + 1), the determinant mixes several spin states, and its spin needn't be the true ground state's. Other methods' spins are given where their lowest configuration's differs. A dipole is positive if the second atom's end is. The next configuration's energy is over the lowest's, and is given only where one that was run lies within 1 eV. It has to differ in its numbers of σ, π, δ or φ electrons, or of doubly filled orbitals.", "values": [{"distance_Å": 0.1, "screening": 0.483, "electrons": "19 σ, 17 π, 4 δ", "spin": 2, "S²": 2.01, "highest_filled_level_eV": -3.04, "dipole_D": 0.66, "spin_in_other_methods": {"MP2": 0, "CCSD(T)": 0}, "next_configuration_eV": 0.54, "starts_tried": 16}, {"distance_Å": 0.125, "screening": 0.418, "electrons": "19 σ, 17 π, 4 δ", "spin": 2, "S²": 2.01, "highest_filled_level_eV": -3.04, "dipole_D": 0.48, "next_configuration_eV": 0.7, "starts_tried": 18}, {"distance_Å": 0.15, "screening": 0.362, "electrons": "19 σ, 17 π, 4 δ", "spin": 2, "S²": 2.01, "highest_filled_level_eV": -3.14, "dipole_D": 0.31, "next_configuration_eV": 0.61, "starts_tried": 18}, {"distance_Å": 0.2, "screening": 0.277, "electrons": "19 σ, 17 π, 4 δ", "spin": 2, "S²": 2.01, "highest_filled_level_eV": -3.2, "dipole_D": 0.16, "next_configuration_eV": 0.24, "starts_tried": 18}, {"distance_Å": 0.25, "screening": 0.22, "electrons": "19 σ, 17 π, 4 δ", "spin": 2, "S²": 2.01, "highest_filled_level_eV": -3.27, "dipole_D": 0.28, "next_configuration_eV": 0.02, "starts_tried": 18}, {"distance_Å": 0.3, "screening": 0.181, "electrons": "18 σ, 18 π, 4 δ", "spin": 2, "S²": 2.02, "highest_filled_level_eV": -2.85, "dipole_D": -0.04, "next_configuration_eV": 0.04, "starts_tried": 18}, {"distance_Å": 0.35, "screening": 0.152, "electrons": "19 σ, 17 π, 4 δ", "spin": 2, "S²": 2.01, "highest_filled_level_eV": -3.01, "dipole_D": -0.45, "next_configuration_eV": 0.19, "starts_tried": 19}, {"distance_Å": 0.4, "screening": 0.126, "electrons": "19 σ, 17 π, 4 δ", "spin": 2, "S²": 2.01, "highest_filled_level_eV": -2.59, "dipole_D": -1.15, "spin_in_other_methods": {"MP2": 0, "CCSD(T)": 0}, "next_configuration_eV": 0.47, "starts_tried": 17}, {"distance_Å": 0.45, "screening": 0.104, "electrons": "19 σ, 17 π, 4 δ", "spin": 2, "S²": 2.0, "highest_filled_level_eV": -2.48, "dipole_D": -1.08, "spin_in_other_methods": {"ωB97M-V": 0, "MP2": 0, "CCSD(T)": 0}, "next_configuration_eV": 0.52, "starts_tried": 17}, {"distance_Å": 0.5, "screening": 0.0862, "electrons": "19 σ, 17 π, 4 δ", "spin": 2, "S²": 2.0, "highest_filled_level_eV": -2.47, "dipole_D": -0.8, "spin_in_other_methods": {"MP2": 0, "CCSD(T)": 0}, "next_configuration_eV": 0.52, "starts_tried": 17}, {"distance_Å": 0.6, "screening": 0.061, "electrons": "19 σ, 17 π, 4 δ", "spin": 2, "S²": 2.01, "highest_filled_level_eV": -2.4, "dipole_D": -0.05, "spin_in_other_methods": {"ωB97M-V": 0, "MP2": 0, "CCSD(T)": 0}, "next_configuration_eV": 0.4, "starts_tried": 17}, {"distance_Å": 0.7, "screening": 0.0453, "electrons": "20 σ, 16 π, 4 δ", "spin": 0, "S²": 0.0, "highest_filled_level_eV": -3.2, "dipole_D": 2.63, "next_configuration_eV": 0.04, "starts_tried": 14}, {"distance_Å": 0.8, "screening": 0.0346, "electrons": "20 σ, 16 π, 4 δ", "spin": 0, "S²": 0.0, "highest_filled_level_eV": -3.42, "dipole_D": 4.17, "next_configuration_eV": 0.62, "starts_tried": 8}, {"distance_Å": 0.9, "screening": 0.0265, "electrons": "20 σ, 16 π, 4 δ", "spin": 0, "S²": 0.0, "highest_filled_level_eV": -3.56, "dipole_D": 5.23, "starts_tried": 8}, {"distance_Å": 1.0, "screening": 0.0201, "electrons": "20 σ, 16 π, 4 δ", "spin": 0, "S²": 0.0, "highest_filled_level_eV": -3.6, "dipole_D": 5.75, "starts_tried": 8}, {"distance_Å": 1.1, "screening": 0.015, "electrons": "20 σ, 16 π, 4 δ", "spin": 0, "S²": 0.0, "highest_filled_level_eV": -3.6, "dipole_D": 6.02, "starts_tried": 8}, {"distance_Å": 1.2, "screening": 0.0111, "electrons": "20 σ, 16 π, 4 δ", "spin": 0, "S²": 0.0, "highest_filled_level_eV": -3.57, "dipole_D": 6.2, "next_configuration_eV": 0.92, "starts_tried": 8}, {"distance_Å": 1.3, "screening": 0.00824, "electrons": "20 σ, 16 π, 4 δ", "spin": 0, "S²": 0.0, "highest_filled_level_eV": -3.55, "dipole_D": 6.32, "next_configuration_eV": 0.78, "starts_tried": 8}, {"distance_Å": 1.4, "screening": 0.00615, "electrons": "20 σ, 16 π, 4 δ", "spin": 0, "S²": 0.0, "highest_filled_level_eV": -3.54, "dipole_D": 6.39, "next_configuration_eV": 0.66, "starts_tried": 8}, {"distance_Å": 1.5, "screening": 0.00466, "electrons": "20 σ, 16 π, 4 δ", "spin": 0, "S²": 0.0, "highest_filled_level_eV": -3.54, "dipole_D": 6.4, "next_configuration_eV": 0.58, "starts_tried": 8}, {"distance_Å": 1.6, "screening": 0.0036, "electrons": "20 σ, 16 π, 4 δ", "spin": 0, "S²": 0.0, "highest_filled_level_eV": -3.57, "dipole_D": 6.32, "next_configuration_eV": 0.55, "starts_tried": 8}, {"distance_Å": 1.8, "screening": 0.0023, "electrons": "20 σ, 16 π, 4 δ", "spin": 0, "S²": 0.0, "highest_filled_level_eV": -3.71, "dipole_D": 5.84, "next_configuration_eV": 0.63, "starts_tried": 8}, {"distance_Å": 2.0, "screening": 0.00157, "electrons": "20 σ, 16 π, 4 δ", "spin": 0, "S²": 0.0, "highest_filled_level_eV": -3.98, "dipole_D": 4.99, "next_configuration_eV": 0.84, "starts_tried": 7}, {"distance_Å": 2.2, "screening": 0.00111, "electrons": "20 σ, 16 π, 4 δ", "spin": 0, "S²": 0.0, "highest_filled_level_eV": -4.31, "dipole_D": 3.98, "starts_tried": 7}, {"distance_Å": 2.4, "screening": 0.000781, "electrons": "20 σ, 16 π, 4 δ", "spin": 0, "S²": 0.0, "highest_filled_level_eV": -4.65, "dipole_D": 3.01, "starts_tried": 7}, {"distance_Å": 2.6, "screening": 0.000537, "electrons": "20 σ, 16 π, 4 δ", "spin": 0, "S²": 0.0, "highest_filled_level_eV": -4.94, "dipole_D": 2.19, "starts_tried": 7}, {"distance_Å": 2.8, "screening": 0.000357, "electrons": "20 σ, 16 π, 4 δ", "spin": 0, "S²": 0.0, "highest_filled_level_eV": -5.18, "dipole_D": 1.54, "starts_tried": 7}, {"distance_Å": 3.0, "screening": 0.000228, "electrons": "20 σ, 16 π, 4 δ", "spin": 0, "S²": 0.0, "highest_filled_level_eV": -5.37, "dipole_D": 1.05, "starts_tried": 7}, {"distance_Å": 3.25, "screening": 0.000119, "electrons": "20 σ, 16 π, 4 δ", "spin": 0, "S²": 0.0, "highest_filled_level_eV": -5.52, "dipole_D": 0.63, "starts_tried": 7}, {"distance_Å": 3.5, "screening": 5.52e-05, "electrons": "20 σ, 16 π, 4 δ", "spin": 0, "S²": 0.0, "highest_filled_level_eV": -5.62, "dipole_D": 0.37, "starts_tried": 7}]}, "convergence_with_the_basis": [{"distance_Å": 0.2, "r²SCAN_eV": {"double_zeta": 2885.0, "triple_zeta": 2873.9, "quadruple_zeta": 2873.0}, "triple_over_quadruple_in_%": 0.0}, {"distance_Å": 0.5, "r²SCAN_eV": {"double_zeta": 359.0, "triple_zeta": 357.6, "quadruple_zeta": 357.4}, "triple_over_quadruple_in_%": 0.0}, {"distance_Å": 1.1, "r²SCAN_eV": {"double_zeta": 28.48, "triple_zeta": 28.28, "quadruple_zeta": 28.23}, "triple_over_quadruple_in_%": 0.2}, {"distance_Å": 1.8, "r²SCAN_eV": {"double_zeta": 2.725, "triple_zeta": 2.645, "quadruple_zeta": 2.63}, "triple_over_quadruple_in_%": 0.6}], "against_VASP": {"about": "How close VASP's PAW files can come. These are other runs than those above: r²SCAN without spin and with Fermi smearing of 0.3 eV, for the pair and its atoms, so that both codes treat spin and occupations alike. The values are free energies. VASP had its PBE-made files, a cubic box of 11 Å and the stated cutoff. Its error is against PySCF with all electrons, and includes those of its frozen cores, its overlapping spheres, its cutoff and its box, and that of PySCF's basis. The box's reached 3.5% in tests with Cs, at 3 eV. VASP's error is given as a percentage only where the all-electron repulsion is over 3 eV. A null is a run that didn't converge or finish, as VASP's may not where its spheres overlap far.", "values": [{"distance_Å": 0.6, "all_electrons_eV": 210.8, "VASP_eV": {"Be and Kr at 400 eV": 173.7, "Be_sv and Kr at 400 eV": 204.8, "Be_sv_GW and Kr_GW at 900 eV": 180.8}, "error_in_%": {"Be and Kr at 400 eV": -17.6, "Be_sv and Kr at 400 eV": -2.8, "Be_sv_GW and Kr_GW at 900 eV": -14.2}}, {"distance_Å": 0.7, "all_electrons_eV": 134.0, "VASP_eV": {"Be and Kr at 400 eV": 125.8, "Be_sv and Kr at 400 eV": 140.6, "Be_sv_GW and Kr_GW at 900 eV": 114.2}, "error_in_%": {"Be and Kr at 400 eV": -6.1, "Be_sv and Kr at 400 eV": 4.9, "Be_sv_GW and Kr_GW at 900 eV": -14.8}}, {"distance_Å": 0.8, "all_electrons_eV": 89.61, "VASP_eV": {"Be and Kr at 400 eV": 89.79, "Be_sv and Kr at 400 eV": 97.84, "Be_sv_GW and Kr_GW at 900 eV": 76.65}, "error_in_%": {"Be and Kr at 400 eV": 0.2, "Be_sv and Kr at 400 eV": 9.2, "Be_sv_GW and Kr_GW at 900 eV": -14.5}}, {"distance_Å": 0.9, "all_electrons_eV": 61.05, "VASP_eV": {"Be and Kr at 400 eV": 62.51, "Be_sv and Kr at 400 eV": 67.54, "Be_sv_GW and Kr_GW at 900 eV": 53.87}, "error_in_%": {"Be and Kr at 400 eV": 2.4, "Be_sv and Kr at 400 eV": 10.6, "Be_sv_GW and Kr_GW at 900 eV": -11.8}}, {"distance_Å": 1.0, "all_electrons_eV": 41.6, "VASP_eV": {"Be and Kr at 400 eV": 42.51, "Be_sv and Kr at 400 eV": 45.69, "Be_sv_GW and Kr_GW at 900 eV": 38.56}, "error_in_%": {"Be and Kr at 400 eV": 2.2, "Be_sv and Kr at 400 eV": 9.8, "Be_sv_GW and Kr_GW at 900 eV": -7.3}}, {"distance_Å": 1.1, "all_electrons_eV": 28.24, "VASP_eV": {"Be and Kr at 400 eV": 28.57, "Be_sv and Kr at 400 eV": 30.31, "Be_sv_GW and Kr_GW at 900 eV": 27.52}, "error_in_%": {"Be and Kr at 400 eV": 1.2, "Be_sv and Kr at 400 eV": 7.3, "Be_sv_GW and Kr_GW at 900 eV": -2.5}}, {"distance_Å": 1.2, "all_electrons_eV": 19.17, "VASP_eV": {"Be and Kr at 400 eV": 19.22, "Be_sv and Kr at 400 eV": 20.0, "Be_sv_GW and Kr_GW at 900 eV": 19.4}, "error_in_%": {"Be and Kr at 400 eV": 0.3, "Be_sv and Kr at 400 eV": 4.4, "Be_sv_GW and Kr_GW at 900 eV": 1.2}}, {"distance_Å": 1.3, "all_electrons_eV": 13.09, "VASP_eV": {"Be and Kr at 400 eV": 13.05, "Be_sv and Kr at 400 eV": 13.35, "Be_sv_GW and Kr_GW at 900 eV": 13.49}, "error_in_%": {"Be and Kr at 400 eV": -0.3, "Be_sv and Kr at 400 eV": 2.0, "Be_sv_GW and Kr_GW at 900 eV": 3.1}}, {"distance_Å": 1.4, "all_electrons_eV": 9.05, "VASP_eV": {"Be and Kr at 400 eV": 9.001, "Be_sv and Kr at 400 eV": 9.127, "Be_sv_GW and Kr_GW at 900 eV": 9.312}, "error_in_%": {"Be and Kr at 400 eV": -0.5, "Be_sv and Kr at 400 eV": 0.8, "Be_sv_GW and Kr_GW at 900 eV": 2.9}}, {"distance_Å": 1.5, "all_electrons_eV": 6.376, "VASP_eV": {"Be and Kr at 400 eV": 6.333, "Be_sv and Kr at 400 eV": 6.394, "Be_sv_GW and Kr_GW at 900 eV": 6.484}, "error_in_%": {"Be and Kr at 400 eV": -0.7, "Be_sv and Kr at 400 eV": 0.3, "Be_sv_GW and Kr_GW at 900 eV": 1.7}}, {"distance_Å": 1.6, "all_electrons_eV": 4.6, "VASP_eV": {"Be and Kr at 400 eV": 4.567, "Be_sv and Kr at 400 eV": 4.608, "Be_sv_GW and Kr_GW at 900 eV": 4.63}, "error_in_%": {"Be and Kr at 400 eV": -0.7, "Be_sv and Kr at 400 eV": 0.2, "Be_sv_GW and Kr_GW at 900 eV": 0.6}}, {"distance_Å": 1.8, "all_electrons_eV": 2.596, "VASP_eV": {"Be and Kr at 400 eV": 2.581, "Be_sv and Kr at 400 eV": 2.583, "Be_sv_GW and Kr_GW at 900 eV": 2.594}}]}, "run_times": ["a free atom's levels in PySCF, in r²SCAN and then Hartree–Fock, to choose its frozen core, 2 runs (1 atoms): 2 to 3 s each on 16 vCPUs (AMD EPYC, Intel Xeon).", "all-electron runs of a free atom in PySCF: a search of its configurations in r²SCAN, and then LDA, PBE0, ωB97M-V, Hartree–Fock, MP2 and CCSD(T), 2 runs (1 atoms): 8 to 20 s each on 16 vCPUs (AMD EPYC, Intel Xeon).", "all-electron runs of the pair at each distance in PySCF: a search of its configurations in r²SCAN, and then LDA, PBE0, ωB97M-V, Hartree–Fock, MP2 and CCSD(T) (2 atoms): 3,067 s on 16 vCPUs (AMD EPYC).", "a search of the pair's configurations, in all-electron Hartree–Fock in PySCF (2 atoms): 140 s on 16 vCPUs (AMD EPYC).", "all-electron r²SCAN single points without spin in PySCF, of the pair and its atoms (2 atoms): 29 s on 16 vCPUs (AMD EPYC)."]}